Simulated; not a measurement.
{"material": "amorphous SiO₂/largely crystalline HfO₂ with an oxide layer of 75% La and 25% Ba", "family": "dipole layers between amorphous silica and largely crystalline hafnia", "design": {"dopant": "La", "codopant": "Ba", "share": 25}, "added_cations_1e14_per_cm2": {"Ba": 1.81, "La": 5.44}, "method": "Learned potentials made this structure. NEP89 quenched the two films, and PET-MAD relaxed them, and then, with every mass set to 25 u, melted the middle of the stack at 5000 K, held it at 3200 K for 4.5 ps, cooled it to 1400 K in 9 ps and then to 100 K, and relaxed it. r²SCAN at 500 eV (PAW, Γ point, dipole correction) then relaxed it for up to 12 steps, towards 0.12 eV/Å. Atoms tagged 0 stayed where the potentials put them, and those tagged 2 moved as one body. The undoped stacks' and crystalline oxides' values were calculated beforehand in the DFT code, with the same PAW files. A threshold shift is the vacuum step of a blank, which is the same stack with a layer of HfO₂, less this stack's.", "check_against_measurements": "This method missed its check: for six elements, differences between mean shifts were 0.32 V off, where 0.25 was allowed and predicting no change gives 0.44. That supports a large change's direction, and not its size. The other quantities are unchecked. No measured shift was compared for Ba.", "limits": "There is no silicon channel, gate metal or fixed charge, and the layer was put at the interface by hand. The potentials have no explicit long-range electrostatics. PET-MAD's energies favour large dipoles more than r²SCAN's do, so it probably exaggerates differences between layers. The slab's free faces can set its gap. The melt's height is fixed by an assumed volume for each oxide, which the added thickness mostly repeats.", "note": "This is one small glass. Its step scatters from glass to glass by 0.6 to 1.2 V, depending on the layer, so only the mean of many is a prediction. A state's shares are as the DFT code divides it among the atoms, and another division would give other shares.", "zero_of_the_shifts": "The blank only adds HfO₂ to HfO₂, which should shift nothing, yet its vacuum step lies 0.26 ± 0.05 V from that of the stack with no layer, for an unknown cause. So the zero of these shifts is unsure by about that much, and those from the blank were mostly more negative than the measured ones.", "threshold_shift_of_all_cells_V": {"mean": -0.888, "standard_error": 0.074, "cells": 128, "mean_from_the_stack_with_no_layer": -0.624}, "r2SCAN": {"vacuum_step_hafnia_less_silica_eV": -1.654, "slab_gap_eV": 3.799, "highest_filled_state_shares": {"O": 0.94, "Si": 0.0, "Hf": 0.03, "La": 0.02, "Ba": 0.0}, "lowest_empty_state_shares": {"O": 0.4, "Si": 0.0, "Hf": 0.59, "La": 0.01, "Ba": 0.0}, "threshold_shift_V": -0.732, "largest_force_left_eV_per_angstrom": 0.102, "dopants": {"Ba": {"effective_coordination_number": 6.78, "oxygen_bond_angstrom": 2.786, "share_of_its_oxygens_on_Si": 0.71, "share_of_its_oxygens_on_Hf": 0.43}, "La": {"effective_coordination_number": 5.33, "oxygen_bond_angstrom": 2.44, "share_of_its_oxygens_on_Si": 0.28, "share_of_its_oxygens_on_Hf": 0.84}}, "Si_O_Si_bridges": 41, "oxygens_on_one_Si": 14, "O_O_bonds": 0}, "structure_from_the_learned_potentials": {"cell_angstrom": [10.5, 10.5, 29.0], "elements": "O Si Si Si O O O Si O O O Si Si O Si O Si Si Si O Si O O Si O O O Si Si O O O O O Si O O Si O O Si O O O O Si O O Si O O O O Si O Si O O O Si Si O O Si O O O O O O O O Hf O O Hf O O O O Hf O O Hf Hf O Hf O O O Hf O Hf O O O O O Hf O Hf O O O Hf O O Hf O O Hf Hf O O Hf O O O O Hf Hf O O O O Hf O Hf O O Hf O O O Hf O O O Hf O Hf O O Hf La O La Ba La O La O O La O O O O La O O O Ba", "tags": "1110001111100100011011100101100111000101100000110010101100000111001000012121221112122112221111122121211122121111212222112211112222121122222211211111111111111111111", "positions_angstrom": [[4.418, 2.892, 12.147], [4.499, 2.514, 10.598], [6.62, 7.066, 9.016], [1.159, 3.825, 5.805], [6.919, 7.622, 5.82], [6.469, 1.469, 6.042], [10.46, 4.182, 9.748], [10.477, 4.318, 11.344], [9.643, 0.77, 12.977], [6.812, 10.22, 10.828], [4.257, 9.615, 11.165], [8.874, 3.632, 6.13], [10.361, 4.846, 8.305], [2.88, 1.444, 13.814], [3.841, 4.795, 5.609], [1.033, 4.197, 7.392], [7.846, 0.888, 6.719], [7.226, 1.019, 9.891], [3.403, 10.272, 9.979], [4.77, 3.497, 5.21], [7.704, 5.6, 11.165], [10.378, 0.629, 10.338], [4.37, 1.51, 19.628], [8.081, 8.376, 6.704], [1.217, 0.791, 8.041], [8.976, 4.76, 11.78], [1.856, 8.238, 7.222], [2.007, 9.538, 16.527], [0.702, 10.331, 9.246], [8.982, 2.022, 6.424], [10.392, 9.069, 8.674], [6.33, 4.912, 11.654], [5.786, 8.66, 12.971], [7.721, 6.942, 12.08], [2.26, 1.358, 6.939], [3.602, 4.779, 7.208], [3.718, 9.927, 8.432], [9.736, 1.457, 11.552], [2.317, 4.683, 5.016], [8.296, 1.855, 10.839], [4.376, 1.915, 13.47], [7.567, 8.204, 8.264], [1.594, 2.268, 5.79], [10.159, 4.002, 5.179], [4.715, 6.122, 5.287], [6.066, 3.047, 6.093], [5.73, 7.417, 10.3], [5.892, 1.943, 9.972], [0.318, 7.854, 7.698], [0.245, 6.421, 8.471], [1.896, 9.708, 10.187], [8.157, 9.908, 6.163], [5.156, 2.692, 14.657], [4.162, 3.597, 8.15], [1.071, 5.302, 11.97], [5.656, 9.906, 11.97], [7.372, 3.883, 5.568], [3.384, 2.216, 7.751], [7.768, 0.681, 8.305], [3.17, 9.232, 7.056], [5.41, 7.195, 6.297], [4.078, 3.822, 9.73], [7.715, 5.918, 9.565], [2.209, 5.749, 13.082], [5.585, 6.609, 7.812], [2.811, 0.039, 6.162], [3.393, 1.35, 10.306], [9.612, 7.793, 6.577], [8.996, 4.578, 7.453], [4.389, 8.449, 6.365], [5.712, 3.369, 7.665], [2.106, 3.892, 16.688], [4.242, 10.488, 23.555], [8.527, 6.152, 18.48], [5.714, 10.49, 22.17], [5.885, 10.424, 19.792], [2.95, 8.746, 23.927], [8.234, 6.988, 21.976], [7.562, 4.874, 15.87], [6.712, 8.668, 20.334], [8.782, 4.894, 20.01], [8.238, 3.489, 21.977], [6.483, 2.851, 17.873], [4.242, 3.489, 23.558], [6.826, 5.242, 22.462], [4.2, 9.319, 19.628], [5.463, 6.687, 12.247], [5.709, 6.99, 22.168], [0.143, 1.738, 23.978], [0.143, 8.74, 23.981], [8.211, 1.659, 17.666], [0.172, 5.419, 20.244], [5.625, 3.226, 19.613], [8.129, 0.637, 15.925], [0.477, 5.706, 17.58], [2.989, 10.49, 21.97], [5.39, 8.738, 23.983], [1.258, 9.167, 20.13], [9.494, 3.489, 23.558], [5.884, 7.362, 17.901], [1.576, 5.243, 22.456], [1.452, 1.621, 20.343], [9.573, 0.749, 18.767], [5.84, 6.33, 14.263], [1.579, 1.741, 22.455], [0.458, 6.992, 22.165], [9.326, 8.387, 19.851], [6.829, 1.739, 22.463], [6.864, 1.674, 20.381], [2.319, 6.495, 19.302], [9.284, 9.493, 15.809], [7.729, 8.117, 18.278], [5.714, 3.49, 22.171], [6.696, 4.962, 20.326], [1.578, 8.742, 22.454], [0.463, 10.491, 22.164], [0.141, 5.24, 23.981], [5.388, 5.24, 23.984], [9.645, 8.49, 14.2], [2.731, 0.223, 19.651], [9.492, 6.99, 23.558], [8.24, 10.483, 21.977], [9.058, 3.505, 18.706], [3.219, 9.375, 15.476], [10.303, 5.111, 15.184], [9.918, 10.161, 20.289], [2.987, 3.492, 21.974], [9.497, 10.487, 23.557], [8.2, 5.242, 23.932], [8.203, 1.742, 23.933], [0.533, 7.336, 18.833], [2.947, 5.245, 23.927], [9.481, 2.736, 16.336], [2.324, 0.077, 17.744], [6.828, 8.74, 22.461], [2.982, 6.999, 21.972], [0.462, 3.492, 22.166], [2.95, 1.742, 23.926], [4.239, 6.991, 23.556], [5.391, 1.739, 23.984], [1.773, 5.922, 15.911], [7.594, 8.236, 16.094], [8.2, 8.739, 23.934], [9.252, 4.668, 16.858], [1.219, 2.634, 15.024], [2.393, 4.565, 14.192], [8.39, 6.629, 14.249], [1.459, 9.436, 13.219], [5.214, 4.53, 16.112], [1.651, 8.01, 17.078], [4.53, 6.91, 19.711], [0.744, 10.273, 15.731], [9.678, 8.45, 17.471], [1.88, 4.099, 19.012], [1.675, 6.942, 14.071], [3.517, 6.27, 12.312], [5.456, 0.717, 12.961], [0.132, 2.808, 11.914], [5.176, 8.122, 15.657], [7.069, 10.25, 18.225], [3.719, 6.244, 16.226], [4.229, 4.446, 18.929], [7.716, 2.356, 13.993]]}, "structure_after_r2SCAN": {"cell_angstrom": [10.5, 10.5, 29.0], "elements": "O Si Si Si O O O Si O O O Si Si O Si O Si Si Si O Si O O Si O O O Si Si O O O O O Si O O Si O O Si O O O O Si O O Si O O O O Si O Si O O O Si Si O O Si O O O O O O O O Hf O O Hf O O O O Hf O O Hf Hf O Hf O O O Hf O Hf O O O O O Hf O Hf O O O Hf O O Hf O O Hf Hf O O Hf O O O O Hf Hf O O O O Hf O Hf O O Hf O O O Hf O O O Hf O Hf O O Hf La O La Ba La O La O O La O O O O La O O O Ba", "tags": "1110001111100100011011100101100111000101100000110010101100000111001000012121221112122112221111122121211122121111212222112211112222121122222211211111111111111111111", "positions_angstrom": [[4.478, 2.829, 12.143], [4.531, 2.49, 10.587], [6.633, 7.055, 8.986], [1.159, 3.825, 5.805], [6.919, 7.622, 5.82], [6.469, 1.469, 6.042], [10.408, 4.082, 9.691], [10.445, 4.27, 11.274], [9.812, 0.735, 12.983], [6.81, 10.132, 10.762], [4.242, 9.532, 11.126], [8.874, 3.632, 6.13], [10.361, 4.846, 8.305], [2.869, 1.249, 13.606], [3.841, 4.795, 5.609], [1.033, 4.197, 7.392], [7.846, 0.888, 6.719], [7.232, 0.964, 9.89], [3.405, 10.254, 9.974], [4.77, 3.497, 5.21], [7.678, 5.511, 11.046], [10.374, 0.649, 10.291], [4.438, 1.161, 19.405], [8.081, 8.376, 6.704], [1.217, 0.791, 8.041], [8.938, 4.681, 11.705], [1.856, 8.238, 7.222], [2.051, 9.307, 16.257], [0.707, 10.329, 9.229], [8.982, 2.022, 6.424], [10.392, 9.069, 8.674], [6.298, 4.817, 11.488], [5.788, 8.539, 12.894], [7.691, 6.847, 11.956], [2.26, 1.358, 6.939], [3.602, 4.779, 7.208], [3.718, 9.927, 8.432], [9.774, 1.412, 11.551], [2.317, 4.683, 5.016], [8.286, 1.758, 10.915], [4.37, 1.763, 13.395], [7.567, 8.204, 8.264], [1.594, 2.268, 5.79], [10.159, 4.002, 5.179], [4.715, 6.122, 5.287], [6.066, 3.047, 6.093], [5.734, 7.406, 10.254], [5.921, 1.915, 9.961], [0.318, 7.854, 7.698], [0.245, 6.421, 8.471], [1.891, 9.704, 10.17], [8.157, 9.908, 6.163], [5.109, 2.472, 14.638], [4.162, 3.597, 8.15], [1.04, 5.312, 11.76], [5.66, 9.789, 11.901], [7.372, 3.883, 5.568], [3.384, 2.216, 7.751], [7.768, 0.681, 8.305], [3.17, 9.232, 7.056], [5.41, 7.195, 6.297], [4.083, 3.798, 9.733], [7.72, 5.881, 9.466], [2.198, 5.672, 12.876], [5.585, 6.609, 7.812], [2.811, 0.039, 6.162], [3.421, 1.325, 10.307], [9.612, 7.793, 6.577], [8.996, 4.578, 7.453], [4.389, 8.449, 6.365], [5.712, 3.369, 7.665], [2.147, 3.645, 16.366], [4.32, 10.096, 23.236], [8.638, 5.832, 18.248], [5.793, 10.097, 21.851], [5.963, 10.052, 19.489], [3.028, 8.354, 23.608], [8.313, 6.596, 21.656], [7.608, 4.592, 15.627], [6.785, 8.292, 20.016], [8.882, 4.545, 19.746], [8.316, 3.096, 21.658], [6.532, 2.543, 17.616], [4.32, 3.097, 23.238], [6.904, 4.85, 22.142], [4.284, 8.955, 19.219], [5.445, 6.583, 12.143], [5.788, 6.598, 21.848], [0.221, 1.346, 23.659], [0.221, 8.348, 23.661], [8.249, 1.368, 17.394], [0.286, 4.941, 20.029], [5.683, 2.871, 19.355], [8.094, 0.397, 15.647], [0.523, 5.432, 17.303], [3.067, 10.098, 21.65], [5.468, 8.346, 23.664], [1.375, 8.808, 19.802], [9.572, 3.096, 23.239], [6.007, 6.915, 17.607], [1.654, 4.851, 22.137], [1.402, 1.14, 20.034], [9.648, 0.358, 18.343], [5.852, 6.155, 14.105], [1.658, 1.349, 22.135], [0.536, 6.6, 21.846], [9.444, 8.13, 19.546], [6.908, 1.347, 22.144], [6.961, 1.302, 20.055], [2.374, 6.134, 18.997], [9.301, 9.282, 15.552], [7.81, 7.78, 17.99], [5.792, 3.098, 21.851], [6.775, 4.581, 20.03], [1.657, 8.349, 22.134], [0.541, 10.098, 21.845], [0.219, 4.848, 23.661], [5.466, 4.848, 23.664], [9.616, 8.347, 13.916], [2.833, -0.131, 19.34], [9.57, 6.598, 23.238], [8.318, 10.091, 21.658], [9.133, 3.171, 18.425], [3.232, 9.138, 15.18], [10.316, 4.822, 14.909], [10.07, 9.904, 19.94], [3.065, 3.099, 21.654], [9.575, 10.095, 23.237], [8.279, 4.85, 23.612], [8.281, 1.349, 23.613], [0.613, 7.093, 18.506], [3.025, 4.853, 23.608], [9.51, 2.452, 16.051], [2.421, -0.146, 17.446], [6.906, 8.347, 22.141], [3.061, 6.607, 21.652], [0.54, 3.1, 21.846], [3.029, 1.35, 23.607], [4.317, 6.599, 23.236], [5.469, 1.347, 23.664], [1.832, 5.659, 15.669], [7.64, 7.991, 15.848], [8.279, 8.347, 23.614], [9.297, 4.378, 16.594], [1.119, 2.444, 14.635], [2.405, 4.423, 13.892], [8.434, 6.418, 14.064], [1.494, 9.251, 13.006], [5.247, 4.343, 16.037], [1.732, 7.803, 16.876], [4.585, 6.544, 19.393], [0.756, 10.004, 15.51], [9.734, 8.086, 17.136], [1.925, 3.785, 18.665], [1.635, 6.791, 13.924], [3.477, 6.27, 12.121], [5.478, 0.606, 12.874], [0.148, 2.791, 11.899], [5.212, 7.932, 15.477], [7.106, 9.895, 17.918], [3.739, 6.052, 16.028], [4.327, 4.101, 18.602], [7.634, 2.23, 13.877]]}, "run_times": ["melt and quench of 2 cells with the learned potential PET-MAD, 64 runs (163 atoms): 2,052 to 6,384 s each on 4 vCPUs (AMD EPYC, Intel Xeon).", "r²SCAN relaxation, 128 runs (163 atoms): 150 to 1,364 s each on 16 vCPUs (AMD EPYC, Intel Xeon).", "HSE06 single point, 4 runs (163 atoms): 572 to 714 s each on 16 vCPUs (AMD EPYC)."]}